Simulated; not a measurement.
{"formula": "Ca4Bi2S", "space_group": "I4/mmm", "property": "band gap under pressure", "method": {"name": "r²SCAN+rVV10, from cells of slightly less and more volume with the shape and atoms relaxed, at 0 K", "program": "dft", "known_error": "In our tests of r²SCAN on nine mostly stiff crystals without moments, the gap's dE/d ln V was on average 1.0 eV from the measured one and its dE/dP 7 meV per GPa, though a soft crystal's error per GPa can be many times that."}, "notes": ["The slopes leave out spin–orbit coupling, which can change them.", "The remaining notes are on the crystal's structure and ground state.", "Without spin–orbit coupling, the gap in r²SCAN+rVV10 of a compound of Pb, Bi or Po can be far wider than the real one, as it is in PbTe and Bi₂Te₃.", "With spin–orbit coupling a gap in r²SCAN+rVV10 is usually too narrow, so it needn't be nearer the real one than the gap without."], "caution": "Some of these results are doubtful; see the notes after them.", "values": {"gap_slope_with_pressure_meV_per_GPa": null, "gap_slope_with_log_volume_eV": null, "least_direct_gap_slope_with_log_volume_eV": null, "hydrostatic_bulk_modulus_GPa": 41.2}, "structure": {"cell": {"a": 5.158, "c": 16.566}, "sites": [["Ca", "4c", 0, 0.5, 0], ["Ca", "4e", 0, 0, 0.1738], ["Bi", "4e", 0, 0, 0.3641], ["S", "2a", 0, 0, 0]], "relaxed_in": "r²SCAN+rVV10", "starting_structure": "a calculated one from the Alexandria database"}, "ground_state": {"method": "r²SCAN+rVV10", "program": "dft", "energy_above_hull_meV_per_atom": 64, "band_gap_eV": 1.06, "band_gap_with_spin_orbit_eV": 0.61, "magnetic_order": "none"}, "notes_on_the_results": {"notes": ["With 2% less and more volume (steps of 0.02 in ln V), and the shape and atoms relaxed, the pressure changes by +0.86 and −0.79 GPa, which is a bulk modulus of 41.2 GPa. Each 1% of volume changes a by 0.34% and c by 0.31%.", "The r²SCAN+rVV10 gap changes by −26 meV when squeezed and by −8 meV when stretched. Those make no single slope. The squeezed side alone gives a dE/d ln V of 1.31 eV and the stretched side −0.39, and neither counts as a result.", "The least direct gap changes by +12 meV when squeezed and by −63 meV when stretched. Those make no single slope. The squeezed side alone gives a dE/d ln V of −0.60 eV and the stretched side −3.15, and neither counts as a result."]}, "run_times": {"this_property": ["r²SCAN+rVV10 relaxation in a fixed cell, 5 runs (7 atoms, 200 k-points): from 5 s (1 step) to 11 s (4 steps) on 16 vCPUs (AMD EPYC), summing to 41 s.", "r²SCAN+rVV10 single point with band energies, 3 runs (7 atoms, bands at 29 k-points): from 9 s to 10 s (both of those: 75 k-points) on 4 vCPUs (AMD EPYC), summing to 28 s.", "Together these used 13 vCPU-minutes."]}}